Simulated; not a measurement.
{"material": "3 layers of MoSi₂N₄, stacked as AbBcBbA BaAcAaB AbBcBbA", "series": ["3 layers of MoSi₂N₄: the stacking changes"], "method": "Plane-wave PAW DFT in VASP, with static nuclei and a dipole correction, for a free-standing stack. It's relaxed in r²SCAN+rVV10 at 550 eV and 15×15 k-points, and again in each of rev-vdW-DF2, optB86b-vdW and LDA, on that method's own lattice. The lattice is the lone layer's. HSE06-D3(BJ) gives single points on the r²SCAN+rVV10 structures, at 450 eV and 6×6 k-points. Levels are generalised Kohn–Sham ones, on the mesh and the lines of symmetry, or for HSE06 on its mesh and at the main method's edges and valleys. Spin–orbit coupling is left out unless it's named, and starts with spin were tried in r²SCAN+rVV10. Each layer's type of structure is assumed, and it may never have been made in that form. The stacking is chosen, and keeps its threefold symmetry. It needn't be the lowest. The FFT grids are set by hand, so that compared runs share them, and VASP warns wherever one is under its accurate size.", "definitions": "A stacking's letters are its planes' sites from the bottom, with capitals for the anions and a space between layers. Two layers are parallel if the sites run the same way from the first plane of each to its second. The binding energy is against the layers alone on the same lattice, per area of one interface, and a spacing is between the facing planes of atoms. The potential's step is the electrostatic potential in the vacuum above less that below, and so is positive where the dipole points up. An electron's vacuum level is that much higher below than above. The polarisation is the dipole per area, which is ε₀ times the step. The moved electrons are those that cross the middle of a gap as the layers are put together.", "known_errors": ["Against measurements, r²SCAN+rVV10's mean absolute error, as a share of their mean, is 16% for the steps of BN's and four dichalcogenides' parallel stacks of 2 to 6 layers (chiefly Wang et al., arXiv:2108.07659, and Cao et al., arXiv:2407.20303; 14 values, mostly too low; 18% in changes between like cases, with 13 of 16 the right way; mark met); 0.3% for hexagonal layers' lattice constants, against their bulk crystals' (11 values, mostly too high; 2.2% in changes between like cases, with 53 of 53 the right way; mark met); 1.6% for the distances between layers' middles, against their bulk crystals' (13 values, mostly too high; 3.4% in changes between like cases, with 67 of 67 the right way; mark met). The marks are our own, and were set beforehand.", "r²SCAN+rVV10's steps are 10% off measured ones in bilayers and 20% in thicker stacks, for BN and dichalcogenides. It puts MoS₂'s above those of WS₂, MoSe₂ and WSe₂, where the one study of all four puts it lowest.", "The LDA has no long-range dispersion. Its binding energies in an early sample of bilayers differ from r²SCAN+rVV10's by 34% (144 cases, mostly below, and 50% at worst).", "Band edges and gaps weren't checked against measurements. These methods' gaps, HSE06's included, are usually under a free layer's quasiparticle gap."], "layers": [{"layer": "MoSi₂N₄", "structure": "of MoSi₂N₄'s type", "r²SCAN+rVV10": {"own_lattice_constant_A": 2.891, "strain_percent": 0.0, "size_of_its_own_step_V": 0.0}}], "each_layer_against_the_one_below": ["antiparallel", "antiparallel"], "lattice_constant_A": {"r²SCAN+rVV10": 2.891, "rev-vdW-DF2": 2.903, "optB86b-vdW": 2.903, "LDA": 2.878}, "binding_energy_meV_per_A2": {"r²SCAN+rVV10": 29.36, "LDA": 11.93}, "spacings_from_the_bottom_A": {"r²SCAN+rVV10": [2.897, 2.897], "rev-vdW-DF2": [2.894, 2.894], "optB86b-vdW": [2.887, 2.887], "LDA": [2.856, 2.856]}, "potential's_step_mV": {"r²SCAN+rVV10": 0.0, "rev-vdW-DF2": 0.0, "optB86b-vdW": 0.0, "LDA": 0.0, "HSE06-D3(BJ)": 0.0}, "methods_agree_on_its_sign": "too small to tell", "polarisation_pC_per_m": {"r²SCAN+rVV10": 0.0, "rev-vdW-DF2": 0.0, "optB86b-vdW": 0.0, "LDA": 0.0, "HSE06-D3(BJ)": 0.0}, "rise_of_the_mean_potential_at_the_atoms_from_each_layer_to_the_next_mV": {"r²SCAN+rVV10": [6.3, -6.3], "rev-vdW-DF2": [5.4, -5.4], "rev-vdW-DF2 with spin–orbit coupling": [5.3, -5.3], "optB86b-vdW": [5.2, -5.2], "LDA": [6.0, -6.0], "HSE06": [6.0, -6.0]}, "electrons_moved_up_across_each_gap_1e12_per_cm2": {"r²SCAN+rVV10": [0.0, 0.0]}, "gap_eV": {"r²SCAN+rVV10": 1.831, "rev-vdW-DF2": 1.67, "rev-vdW-DF2 with spin–orbit coupling": 1.666, "optB86b-vdW": 1.671, "LDA": 1.662, "HSE06": 2.309}, "valence_and_conduction_edges_against_the_vacuum_above_eV": {"r²SCAN+rVV10": [-5.392, -3.561], "rev-vdW-DF2": [-5.501, -3.831], "rev-vdW-DF2 with spin–orbit coupling": [-5.502, -3.836], "optB86b-vdW": [-5.462, -3.79], "LDA": [-5.476, -3.813], "HSE06": [-5.801, -3.492]}, "their_places": {"r²SCAN+rVV10": ["Γ, with 22%, 56% and 22% on the layers from the bottom", "K, with 33%, 33% and 33% on the layers from the bottom"], "rev-vdW-DF2 with spin–orbit coupling": ["Γ, with 22%, 57% and 22% on the layers from the bottom", "K, with 33%, 33% and 33% on the layers from the bottom"], "HSE06": ["Γ, with 22%, 56% and 22% on the layers from the bottom", "K, with 33%, 33% and 33% on the layers from the bottom"]}, "r²SCAN+rVV10_structure": {"cell_A": [[2.5036, -1.4454, 0.0], [2.5036, 1.4454, 0.0], [0.0, 0.0, 42.0]], "fractional_positions": {"N": "0.0000 0.0000 0.1830; 0.3333 0.3333 0.2360; 0.3333 0.3333 0.2954; 0.0000 0.0000 0.3484; 0.3333 0.3333 0.4173; 0.0000 0.0000 0.4703; 0.0000 0.0000 0.5297; 0.3333 0.3333 0.5827; 0.0000 0.0000 0.6516; 0.3333 0.3333 0.7046; 0.3333 0.3333 0.7640; 0.0000 0.0000 0.8170", "Si": "0.3333 0.3333 0.1947; 0.3333 0.3333 0.3367; 0.0000 0.0000 0.4290; 0.0000 0.0000 0.5710; 0.3333 0.3333 0.6633; 0.3333 0.3333 0.8053", "Mo": "0.6667 0.6667 0.2657; 0.6667 0.6667 0.5000; 0.6667 0.6667 0.7343"}}, "run_times": ["r²SCAN+rVV10 relaxation in VASP, 3 runs (7 atoms): 217 to 227 s each on 16 vCPUs (AMD EPYC).", "r²SCAN+rVV10 relaxation in VASP (21 atoms): 901 s on 32 vCPUs (AMD EPYC).", "r²SCAN+rVV10 single point and bands in VASP (21 atoms): 561 s on 32 vCPUs (AMD EPYC).", "rev-vdW-DF2 relaxation in VASP, 2 runs (7 atoms): 119 to 238 s each on 8 vCPUs (AMD EPYC).", "rev-vdW-DF2 relaxation in VASP (21 atoms): 431 s on 32 vCPUs (AMD EPYC).", "rev-vdW-DF2 single point and bands in VASP (21 atoms): 320 s on 32 vCPUs (AMD EPYC).", "rev-vdW-DF2 single point and bands with spin–orbit coupling in VASP (21 atoms): 1,670 s on 32 vCPUs (AMD EPYC).", "optB86b-vdW relaxation in VASP, 2 runs (7 atoms): 125 to 247 s each on 8 vCPUs (AMD EPYC).", "optB86b-vdW relaxation in VASP (21 atoms): 625 s on 32 vCPUs (AMD EPYC).", "optB86b-vdW single point and bands in VASP (21 atoms): 290 s on 32 vCPUs (AMD EPYC).", "LDA relaxation in VASP, 2 runs (7 atoms): 103 to 139 s each on 8 vCPUs (AMD EPYC).", "LDA relaxation in VASP (21 atoms): 291 s on 32 vCPUs (AMD EPYC).", "LDA single point and bands in VASP (21 atoms): 211 s on 32 vCPUs (AMD EPYC).", "r²SCAN+rVV10 single points with spin in VASP (21 atoms): 1,088 s on 32 vCPUs (AMD EPYC).", "r²SCAN+rVV10 single points of the layers, together and alone, in VASP (21 atoms): 581 s on 32 vCPUs (AMD EPYC).", "HSE06-D3(BJ) single point in VASP (21 atoms): 1,653 s on 32 vCPUs (AMD EPYC)."]}